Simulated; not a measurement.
{"material": "amorphous SiO₂/largely crystalline HfO₂ with an oxide layer of 50% La and 50% Zr", "family": "dipole layers between amorphous silica and largely crystalline hafnia", "design": {"dopant": "Zr", "codopant": "La", "share": 50}, "added_cations_1e14_per_cm2": {"La": 3.63, "Zr": 3.63}, "method": "Learned potentials made this structure. NEP89 quenched the two films, and PET-MAD relaxed them, and then, with every mass set to 25 u, melted the middle of the stack at 5000 K, held it at 3200 K for 4.5 ps, cooled it to 1400 K in 9 ps and then to 100 K, and relaxed it. r²SCAN at 500 eV (PAW, Γ point, dipole correction) then relaxed it for up to 12 steps, towards 0.12 eV/Å. Atoms tagged 0 stayed where the potentials put them, and those tagged 2 moved as one body. The undoped stacks' and crystalline oxides' values were calculated beforehand in the DFT code, with the same PAW files. A threshold shift is the vacuum step of a blank, which is the same stack with a layer of HfO₂, less this stack's.", "check_against_measurements": "This method missed its check: for six elements, differences between mean shifts were 0.32 V off, where 0.25 was allowed and predicting no change gives 0.44. That supports a large change's direction, and not its size. The other quantities are unchecked. No measured shift was compared for Zr.", "limits": "There is no silicon channel, gate metal or fixed charge, and the layer was put at the interface by hand. The potentials have no explicit long-range electrostatics. PET-MAD's energies favour large dipoles more than r²SCAN's do, so it probably exaggerates differences between layers. The slab's free faces can set its gap. The melt's height is fixed by an assumed volume for each oxide, which the added thickness mostly repeats.", "note": "This is one small glass. Its step scatters from glass to glass by 0.6 to 1.2 V, depending on the layer, so only the mean of many is a prediction. A state's shares are as the DFT code divides it among the atoms, and another division would give other shares.", "zero_of_the_shifts": "The blank only adds HfO₂ to HfO₂, which should shift nothing, yet its vacuum step lies 0.26 ± 0.05 V from that of the stack with no layer, for an unknown cause. So the zero of these shifts is unsure by about that much, and those from the blank were mostly more negative than the measured ones.", "threshold_shift_of_all_cells_V": {"mean": -0.437, "standard_error": 0.067, "cells": 128, "mean_from_the_stack_with_no_layer": -0.173}, "r2SCAN": {"vacuum_step_hafnia_less_silica_eV": -0.661, "slab_gap_eV": 3.872, "highest_filled_state_shares": {"O": 0.95, "Si": 0.0, "Hf": 0.02, "Zr": 0.02, "La": 0.01}, "lowest_empty_state_shares": {"O": 0.47, "Si": 0.02, "Hf": 0.29, "Zr": 0.18, "La": 0.04}, "threshold_shift_V": -0.289, "largest_force_left_eV_per_angstrom": 0.114, "dopants": {"La": {"effective_coordination_number": 6.16, "oxygen_bond_angstrom": 2.472, "share_of_its_oxygens_on_Si": 0.22, "share_of_its_oxygens_on_Hf": 0.67}, "Zr": {"effective_coordination_number": 5.22, "oxygen_bond_angstrom": 2.07, "share_of_its_oxygens_on_Si": 0.32, "share_of_its_oxygens_on_Hf": 0.63}}, "Si_O_Si_bridges": 43, "oxygens_on_one_Si": 10, "O_O_bonds": 0}, "structure_from_the_learned_potentials": {"cell_angstrom": [10.5, 10.5, 29.0], "elements": "O O O O Si O O Si O O O Si O O Si O O Si O O O O O O O O O O Si O Si O Si O O Si O Si O O O O Si O Si O O Si O O Si Si Si O O Si O O O O O Si Si O Si Si O Si Si Si O O O O O O O O O O Hf Hf Hf Hf Hf O Hf O O Hf Hf O O O O O O O O Hf O O O Hf Hf O Hf O O Hf Hf O Hf O O Hf O O O O O O Hf O O Hf Hf Hf O O Hf Hf Hf O Hf O O O O O O O O O O Zr O O O O Zr O La O O O O La O O La Zr Zr La O O", "tags": "0100001010110000100011001011011001110111011010101010100011111110001101102121212122212111221212222211221212211112222121111221121121112222111112211111111111111111111111", "positions_angstrom": [[1.927, 1.31, 7.576], [9.163, 0.232, 11.584], [3.949, 4.829, 5.804], [0.362, 1.265, 5.455], [1.901, 1.433, 5.943], [4.692, 8.739, 5.32], [3.465, 6.092, 10.913], [2.369, 4.428, 5.934], [5.638, 1.578, 15.197], [0.579, 6.617, 7.378], [10.347, 8.078, 13.942], [2.925, 5.038, 12.017], [9.398, 4.539, 7.156], [5.057, 4.369, 8.005], [8.849, 8.543, 6.0], [2.846, 0.21, 5.428], [0.947, 9.614, 11.968], [0.757, 1.27, 8.692], [10.086, 7.746, 5.279], [2.122, 8.178, 5.799], [0.568, 1.846, 12.102], [9.735, 6.285, 12.101], [7.41, 8.107, 5.367], [7.438, 3.297, 8.381], [5.331, 2.396, 9.741], [5.612, 6.641, 6.614], [4.879, 7.893, 9.478], [2.513, 8.387, 10.447], [5.364, 5.053, 6.574], [9.592, 3.955, 11.221], [5.896, 4.49, 12.101], [6.166, 9.104, 7.438], [8.04, 3.655, 6.904], [0.254, 5.288, 9.511], [8.568, 6.464, 9.77], [8.922, 7.99, 9.207], [9.86, 1.13, 7.888], [0.018, 0.372, 12.438], [4.199, 1.153, 11.804], [0.653, 2.586, 9.589], [2.357, 2.89, 5.381], [7.911, 9.006, 10.004], [9.616, 6.654, 13.677], [6.804, 4.389, 6.093], [0.514, 3.118, 11.097], [1.598, 4.3, 7.39], [4.543, 8.162, 12.186], [5.981, 8.136, 6.131], [6.698, 0.589, 11.221], [1.528, 5.65, 5.18], [5.246, 1.049, 10.629], [9.491, 1.085, 6.3], [6.036, 3.696, 9.151], [8.904, 10.156, 5.849], [3.611, 9.394, 7.626], [0.962, 7.053, 5.861], [6.174, 5.907, 12.806], [10.416, 8.269, 9.812], [7.546, 9.076, 12.736], [1.137, 0.027, 9.606], [6.283, 4.596, 10.508], [7.784, 9.924, 11.348], [3.925, 7.647, 10.764], [8.875, 8.168, 7.574], [4.966, 9.235, 8.517], [0.256, 5.11, 7.894], [1.815, 3.999, 11.467], [9.594, 5.516, 10.654], [3.306, 9.262, 6.027], [1.124, 9.155, 10.402], [4.944, 10.459, 9.498], [8.444, 2.309, 6.08], [2.555, 6.677, 23.758], [1.42, 2.656, 14.682], [2.551, 1.428, 23.761], [3.339, 7.71, 18.95], [6.052, 9.117, 23.817], [4.781, 9.594, 17.659], [4.3, 1.467, 21.807], [10.216, 0.206, 14.027], [9.553, 5.306, 22.287], [4.303, 2.72, 23.391], [0.804, 7.969, 23.388], [7.705, 6.672, 19.735], [7.802, 7.97, 23.388], [2.979, 10.248, 20.026], [1.268, 0.847, 15.424], [8.331, 2.975, 19.066], [7.802, 1.47, 21.806], [0.803, 2.719, 23.389], [0.71, 6.913, 19.633], [2.553, 9.118, 23.82], [9.266, 8.506, 16.506], [0.804, 4.191, 22.0], [0.799, 1.468, 21.805], [2.553, 3.868, 23.818], [9.551, 6.674, 23.759], [7.8, 6.719, 21.804], [4.501, 7.745, 14.883], [8.645, 9.298, 14.71], [6.051, 6.676, 23.759], [9.553, 3.865, 23.812], [6.699, 9.057, 15.266], [2.555, 0.056, 22.292], [9.309, 6.498, 16.547], [6.052, 1.427, 23.761], [6.052, 5.306, 22.288], [8.086, 0.694, 15.354], [5.991, 7.711, 19.758], [7.309, 2.402, 14.56], [2.157, 10.394, 18.182], [7.802, 9.442, 22.001], [6.053, 0.056, 22.291], [9.553, 9.114, 23.812], [6.053, 3.868, 23.815], [7.531, 1.22, 19.502], [4.3, 6.717, 21.802], [7.62, 3.807, 15.749], [2.909, 1.224, 16.653], [2.342, 5.683, 13.367], [6.21, 5.215, 20.128], [4.302, 4.19, 22.001], [4.302, 7.968, 23.389], [7.884, 6.021, 17.791], [9.413, 0.447, 19.934], [7.803, 2.72, 23.389], [6.257, 0.16, 16.641], [4.321, 5.932, 19.523], [4.303, 9.44, 22.002], [2.314, 5.574, 20.109], [9.625, 9.601, 18.38], [4.67, 9.216, 19.675], [9.554, 0.056, 22.289], [0.806, 9.442, 22.002], [2.553, 5.305, 22.288], [7.802, 4.192, 22.0], [2.319, 9.186, 16.439], [0.946, 8.881, 18.953], [9.199, 7.991, 19.54], [10.185, 5.58, 14.802], [1.276, 3.98, 17.226], [9.553, 1.424, 23.761], [0.802, 6.717, 21.804], [3.547, 3.859, 15.77], [9.658, 5.485, 20.18], [2.96, 3.032, 17.64], [4.275, 4.136, 12.323], [1.851, 1.864, 18.929], [2.313, 6.566, 15.911], [6.152, 1.721, 17.947], [3.726, 7.638, 16.835], [6.015, 0.094, 20.234], [6.442, 4.057, 17.736], [6.6, 3.243, 12.871], [2.495, 0.103, 14.08], [4.912, 6.174, 17.597], [4.228, 3.99, 18.81], [3.758, 2.077, 13.799], [0.303, 0.374, 17.238], [0.235, 6.349, 17.792], [2.332, 8.272, 13.966], [6.035, 7.724, 13.644], [1.786, 4.705, 15.358], [0.069, 3.044, 19.654], [8.154, 7.048, 14.374], [7.718, 10.251, 18.013]]}, "structure_after_r2SCAN": {"cell_angstrom": [10.5, 10.5, 29.0], "elements": "O O O O Si O O Si O O O Si O O Si O O Si O O O O O O O O O O Si O Si O Si O O Si O Si O O O O Si O Si O O Si O O Si Si Si O O Si O O O O O Si Si O Si Si O Si Si Si O O O O O O O O O O Hf Hf Hf Hf Hf O Hf O O Hf Hf O O O O O O O O Hf O O O Hf Hf O Hf O O Hf Hf O Hf O O Hf O O O O O O Hf O O Hf Hf Hf O O Hf Hf Hf O Hf O O O O O O O O O O Zr O O O O Zr O La O O O O La O O La Zr Zr La O O", "tags": "0100001010110000100011001011011001110111011010101010100011111110001101102121212122212111221212222211221212211112222121111221121121112222111112211111111111111111111111", "positions_angstrom": [[1.927, 1.31, 7.576], [9.227, 0.224, 11.328], [3.949, 4.829, 5.804], [0.362, 1.265, 5.455], [1.901, 1.433, 5.943], [4.692, 8.739, 5.32], [3.45, 6.082, 10.814], [2.369, 4.428, 5.934], [5.636, 1.697, 15.054], [0.579, 6.617, 7.378], [10.302, 8.133, 13.846], [2.904, 5.074, 11.952], [9.398, 4.539, 7.156], [5.057, 4.369, 8.005], [8.849, 8.543, 6.0], [2.846, 0.21, 5.428], [0.938, 9.585, 11.895], [0.757, 1.27, 8.692], [10.086, 7.746, 5.279], [2.122, 8.178, 5.799], [0.576, 1.848, 12.001], [9.691, 6.346, 11.994], [7.41, 8.107, 5.367], [7.438, 3.297, 8.381], [5.307, 2.401, 9.707], [5.612, 6.641, 6.614], [4.875, 7.86, 9.407], [2.48, 8.352, 10.323], [5.364, 5.053, 6.574], [9.578, 3.966, 11.179], [5.867, 4.536, 12.041], [6.166, 9.104, 7.438], [8.04, 3.655, 6.904], [0.257, 5.302, 9.5], [8.527, 6.426, 9.687], [8.88, 7.967, 9.187], [9.86, 1.13, 7.888], [0.012, 0.374, 12.287], [4.257, 1.155, 11.812], [0.652, 2.615, 9.536], [2.357, 2.89, 5.381], [7.84, 8.979, 9.931], [9.572, 6.719, 13.56], [6.804, 4.389, 6.093], [0.51, 3.147, 11.044], [1.598, 4.3, 7.39], [4.504, 8.206, 12.066], [5.981, 8.136, 6.131], [6.761, 0.664, 11.129], [1.528, 5.65, 5.18], [5.267, 1.066, 10.611], [9.491, 1.085, 6.3], [6.032, 3.696, 9.137], [8.904, 10.156, 5.849], [3.611, 9.394, 7.626], [0.962, 7.053, 5.861], [6.156, 5.956, 12.727], [10.369, 8.248, 9.787], [7.576, 9.141, 12.622], [1.134, 0.01, 9.568], [6.262, 4.636, 10.453], [7.807, 9.964, 11.229], [3.894, 7.635, 10.672], [8.875, 8.168, 7.574], [4.966, 9.235, 8.517], [0.256, 5.11, 7.894], [1.816, 4.008, 11.412], [9.562, 5.518, 10.597], [3.306, 9.262, 6.027], [1.098, 9.124, 10.334], [4.946, 10.438, 9.517], [8.444, 2.309, 6.08], [2.468, 6.779, 23.507], [1.234, 2.837, 14.521], [2.464, 1.529, 23.51], [3.272, 7.761, 18.74], [5.966, 9.219, 23.566], [4.68, 9.688, 17.468], [4.213, 1.569, 21.556], [10.067, 0.28, 13.843], [9.466, 5.408, 22.036], [4.216, 2.822, 23.14], [0.717, 8.071, 23.138], [7.623, 6.775, 19.503], [7.715, 8.072, 23.137], [2.864, 10.292, 19.786], [1.073, 1.039, 15.223], [8.274, 3.041, 18.826], [7.715, 1.572, 21.555], [0.716, 2.821, 23.138], [0.632, 6.982, 19.383], [2.467, 9.219, 23.569], [9.162, 8.561, 16.37], [0.718, 4.293, 21.75], [0.712, 1.57, 21.554], [2.466, 3.97, 23.567], [9.465, 6.776, 23.508], [7.713, 6.821, 21.553], [4.474, 7.792, 14.725], [8.585, 9.375, 14.59], [5.964, 6.778, 23.508], [9.466, 3.967, 23.561], [6.622, 9.155, 15.089], [2.468, 0.158, 22.041], [9.185, 6.555, 16.349], [5.966, 1.529, 23.51], [5.966, 5.408, 22.037], [8.058, 0.758, 15.261], [5.916, 7.798, 19.522], [7.338, 2.462, 14.415], [2.098, 10.428, 17.916], [7.716, 9.544, 21.75], [5.966, 0.158, 22.04], [9.467, 9.216, 23.561], [5.967, 3.97, 23.564], [7.468, 1.304, 19.306], [4.214, 6.819, 21.551], [7.666, 3.886, 15.568], [2.804, 1.3, 16.361], [2.279, 5.767, 13.253], [6.144, 5.297, 19.89], [4.216, 4.292, 21.75], [4.216, 8.07, 23.138], [7.769, 6.103, 17.581], [9.345, 0.524, 19.727], [7.716, 2.822, 23.138], [6.185, 0.247, 16.486], [4.244, 5.978, 19.305], [4.216, 9.542, 21.751], [2.223, 5.63, 19.864], [9.547, 9.676, 18.185], [4.577, 9.29, 19.492], [9.468, 0.157, 22.038], [0.72, 9.544, 21.751], [2.466, 5.407, 22.038], [7.716, 4.294, 21.749], [2.303, 9.212, 16.213], [0.88, 8.928, 18.675], [9.138, 8.075, 19.341], [10.133, 5.622, 14.651], [1.23, 4.038, 17.12], [9.466, 1.525, 23.51], [0.715, 6.818, 21.553], [3.458, 3.93, 15.594], [9.577, 5.57, 19.932], [2.922, 3.063, 17.45], [4.252, 4.182, 12.29], [1.805, 1.893, 18.689], [2.283, 6.649, 15.769], [6.059, 1.798, 17.776], [3.718, 7.704, 16.668], [5.92, 0.181, 19.992], [6.383, 4.124, 17.536], [6.606, 3.288, 12.753], [2.271, 0.252, 13.895], [4.87, 6.207, 17.393], [4.175, 4.044, 18.609], [3.693, 2.134, 13.759], [0.222, 0.437, 17.016], [0.147, 6.39, 17.548], [2.28, 8.375, 13.874], [5.994, 7.794, 13.503], [1.689, 4.82, 15.251], [0.031, 3.161, 19.376], [8.109, 7.1, 14.264], [7.641, 10.327, 17.83]]}, "run_times": ["melt and quench of 2 cells with the learned potential PET-MAD, 64 runs (166 atoms): 2,901 to 5,282 s each on 4 vCPUs (AMD EPYC, Intel Xeon).", "r²SCAN relaxation, 128 runs (166 atoms): 140 to 1,942 s each on 16 vCPUs (AMD EPYC, Intel Xeon).", "HSE06 single point, 4 runs (166 atoms): 425 to 568 s each on 16 vCPUs (AMD EPYC)."]}